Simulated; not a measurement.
{"formula": "K3AlP2", "space_group": "P-1", "property": "point defect", "of": {"defect": "P on Al's site", "site": ["Al", "2i", 0.3434, 0.6114, 0.9904]}, "method": {"name": "HSE06 supercell at one k-point, with the atoms held where r²SCAN+rVV10 left them after a search in PBEsol, and corrected for its size", "program": "VASP 6.6.1, with our DFT code for the band gap and the permittivities, and pydefect 0.10.1 for the correction"}, "notes": ["Charges from +2 to 0 were calculated, in a supercell of 96 atoms whose images lie 12.3 Å apart. There, at one mean-value k-point, away from Γ, VASP relaxed 14 defect structures with PBEsol, and then, with r²SCAN+rVV10, the best at each charge that the defect held. A relaxation stops, often at its first step in the second functional, once it is predicted to gain under 4 meV more in the first or 8 meV in the second, and that gain is counted. One that runs out of steps may have up to 50 meV left. The size correction (after Kumagai and Oba) uses a static permittivity of 8.7 to 13.0 by axis. Of three sites it is on the one that is lowest at a charge of +2, by 0.11 and 0.53 eV in PBEsol. Its other charges were started only there, and on another site its levels may differ. Of the four sites that Al has, only three were calculated.", "Each charge's spin was chosen at a k-point that splits degenerate levels, and in PBEsol unless another came close there, so a higher one may be the true one. Only the nearest neighbours are listed, so longer bonds may be left out."], "caution": "Some of these results are doubtful; see the notes after them.", "values": {"host_band_gap_eV": 1.41, "stable_charges": null, "transition_levels": [{"charges": "+2/0", "above_valence_band_eV": null, "below_conduction_band_eV": null}]}, "structure": {"cell": {"a": 8.789, "b": 11.744, "c": 15.141, "alpha": 72.58, "beta": 73.25, "gamma": 71.86}, "sites": [["K", "2i", 0.0134, 0.3792, 0.0851], ["K", "2i", 0.0092, 0.425, 0.6597], ["K", "2i", 0.0367, 0.0813, 0.2432], ["K", "2i", 0.1552, 0.0842, 0.807], ["K", "2i", 0.1785, 0.9197, 0.4719], ["K", "2i", 0.2809, 0.2485, 0.8818], ["K", "2i", 0.31, 0.7624, 0.1821], ["K", "2i", 0.3222, 0.398, 0.194], ["K", "2i", 0.326, 0.6217, 0.482], ["K", "2i", 0.3371, 0.573, 0.7448], ["K", "2i", 0.4642, 0.9004, 0.6504], ["K", "2i", 0.4796, 0.1075, 0.0874], ["Al", "2i", 0.0927, 0.8574, 0.9912], ["Al", "2i", 0.1399, 0.2669, 0.4462], ["Al", "2i", 0.3434, 0.6114, 0.9904], ["Al", "2i", 0.3491, 0.2213, 0.5748], ["P", "2i", 0.0126, 0.7072, 0.6568], ["P", "2i", 0.0911, 0.6615, 0.1056], ["P", "2i", 0.1363, 0.1286, 0.5918], ["P", "2i", 0.1722, 0.0128, 0.0377], ["P", "2i", 0.2805, 0.7803, 0.8576], ["P", "2i", 0.3422, 0.3688, 0.4307], ["P", "2i", 0.406, 0.4092, 0.9604], ["P", "2i", 0.4954, 0.828, 0.318]], "relaxed_in": "r²SCAN+rVV10", "starting_structure": "a measured one from the Crystallography Open Database"}, "ground_state": {"method": "r²SCAN+rVV10", "program": "our DFT code", "energy_above_hull_meV_per_atom": 0, "magnetic_order": "none"}, "notes_on_the_results": {"notes": ["VASP then ran HSE06 on two of the defect's structures and on the perfect cell, with the atoms held. Those are the states that were stable in r²SCAN or might become so, and the hybrid hasn't tested any other charge. The valence-band top is the perfect cell's highest level, moved by r²SCAN's step from its k-point to the true top, and the gap of 1.4 eV is HSE06's by our DFT code.", "As the Fermi level rises through the gap, the defect's charge seems to go from +2 to 0. (+2/0) isn't settled: at a charge of +1, the search for a trapped electron found only one that has at most a quarter of its orbital on any one atom, and whose depth this method can't give. Such a carrier can still be a small polaron that one atom shares with its neighbours. By r²SCAN or r²SCAN+rVV10, with the self-interaction taken out, most that we examined had over two thirds of their orbital on seven atoms. Whatever that state's energy, the charges +2 and 0 cross 1.22 eV above the valence-band top and 0.19 eV below the conduction-band bottom. The charge of 0 may not be stable at all, since the state at a charge of +1 may lie lower. No negative state was found to be stable in the gap.", "Counting from the valence-band top, the study from r²SCAN+rVV10's energies, in the same gap, has (+2/0) unsettled at 1.19 eV. Not all of that study's levels are settled.", "At a charge of +2, it has 4 P at 2.20 Å, where Al had 4 P at 2.42 to 2.44 Å. At a charge of 0, with two unpaired electrons and 50% of the atoms' spin on four K, two Al and two P, it has 4 P at 2.19 Å, where Al had 4 P at 2.42 to 2.44 Å.", "No run was made at a negative charge, since the search stops where PBEsol shows no level of the defect's own for more electrons, so such a state isn't ruled out.", "In r²SCAN another spin lay about as low at a charge of 0. The hybrid wasn't run with that spin, so such a charge may be more stable than it seems here.", "The remaining notes are on the crystal's structure and ground state.", "An estimate puts this formula's other structure higher. It rests on a stored DFT result in our DFT code's r²SCAN, shifted by a fit to the scale of our DFT code's r²SCAN+rVV10. Only the shift depends on a structure that a learned potential relaxed.", "At its size, the gap in r²SCAN+rVV10 is typically 20 to 40% too narrow, by our tests, and can be under half the real one."], "on_the_method": {"known_error": "This sort of defect wasn't checked systematically, but donors' levels deeper than 0.1 eV were 0.3 eV from measured ones on average, and anion vacancies' 0.5 eV."}}, "run_times": {"this_property": ["Our DFT code, r²SCAN single point, 2 runs (48 atoms): 13 s (8 k-points) and 27 s (32 k-points) on 16 vCPUs (AMD EPYC).", "Our DFT code, r²SCAN single point with band energies, 3 runs (48 atoms): from 16 s (8 k-points, bands at 7 k-points) to 35 s (8 k-points, bands at 40 k-points) on 16 vCPUs, summing to 72 s.", "Our DFT code, HSE06 single point (48 atoms, 4 k-points): 3.8 min on 32 vCPUs (Intel Xeon).", "Our DFT code, r²SCAN DFPT Γ-point phonons, permittivity and Born charges with their ground state (48 atoms, 18 k-points, further k-points of its own for the field's response): 13 min on 16 vCPUs (Intel Xeon).", "pydefect, finite-size charge corrections, 17 runs: 2 to 4 s each on 4 vCPUs, summing to 42 s.", "Its runs, timed or not, include those on the perfect crystal, and the semilocal search for the defect's structures."]}}